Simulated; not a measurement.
{"subject": "a clean grain boundary", "material": "Hf (hcp)", "boundary": "Σ7 (0001) twist boundary", "method": "Plane-wave PAW DFT in our DFT code, at 0 K, without vibrations or spin–orbit coupling. The cell is a periodic bicrystal of 84 atoms, with two equivalent boundaries about 15 Å apart. r²SCAN relaxed its atoms (to 0.01 eV/Å, from a shaken start in place of the program's test for saddles) and its third vector, with the other two held at r²SCAN's bulk lattice. The boundary's energy is the bicrystal's excess over the perfect crystal, on the same k-points in the plane. The work of separation is the energy to part one boundary into two faces in the same repeat, so it has no plastic work and no larger reconstruction. The faces are as the cut leaves them, and may keep part of the boundary. r²SCAN relaxed the faces on a coarser mesh, and their energy is on the bicrystal's. The values in PBEsol and RPBE are single points on r²SCAN's structures, scaled evenly to each method's own bulk volume. The bicrystal's mesh has 50 k-points, a Gaussian smearing of 0.15 eV is extrapolated to none, and the smooth cutoff's middle is 450 eV in r²SCAN, 450 eV in PBEsol and 450 eV in RPBE. The search for lower electronic states was on for these energies.", "search": "Potentials only proposed the structures. 3,279 trials, many with annealing, varied the grains' slide and the boundary's number of atoms, in repeats of up to 2 coincidence cells. Most ran on the learned potential NEP89, and the learned potential PET-MAD ranked the best. The first two searches, which were independent, did not end on the same energy. r²SCAN relaxed 3 candidates, and this is the lowest that ended soundly, or the simplest within 0.003 J/m² plus 0.7% of it. The cut is the weakest that the potential found among 80 flat and wavy ones.", "lab_check": "This sort missed its lab check, of clean boundaries in metals. The median of three of our higher-energy boundaries stood for a polycrystal. The energies were measured hot, and ours are at 0 K. Works of separation are unchecked.", "our_tests": "These are of samples from all our crystals. Of 62 boundaries searched again, about three times as long and from other seeds, 4 fell by 3 to 5% in energy and no other by over 1%. In 30, grains 1.7 times as thick changed the energy by 1.3% on average (at most 6.5%), and the excess volume by 0.03 Å (10% of its mean). Relaxing 13 again, with no symmetry and the program's own tolerances and test for saddles, left 12 within 0.5%, while one grain of the other transformed. On six, VASP's r²SCAN was within 3% of our DFT code's in the work of separation, and in the energy within 4%, or 0.003 J/m² for a twin of 0.02.", "geometry": {"disorientation_deg": 21.8, "lower_grain's_directions": {"x": "[3-1-20]", "y": "[-15-40]"}, "r²SCAN_lattice_constants_A": [3.198, 3.198, 5.047], "in_series": ["twist on (0001), at 21.8° (the twist angle)"]}, "boundary_energy_J_m2": {"r²SCAN": 0.464, "PBEsol": 0.42, "RPBE": 0.412}, "work_of_separation_J_m2": {"r²SCAN": 3.36, "PBEsol": 3.39, "RPBE": 2.85}, "agreement": "The methods agree on the sign of the boundary's energy, and span 11% of r²SCAN's value. The methods agree on the sign of the work of separation, and span 16% of r²SCAN's value.", "r²SCAN_plain_faces": {"about": "r²SCAN relaxed the perfect crystal's slab, 14 Å thick or more and in its smallest repeat, at the flat cut on this plane that the potential found weakest. Where the grains' planes differ, it's the mean of their two slabs. The work to those faces is the work of that cleaving less the boundary's energy.", "work_of_cleaving_the_perfect_crystal_J_m2": 3.82, "work_of_separation_to_those_faces_J_m2": 3.35}, "r²SCAN_form": {"about": "A bond joins atoms within 3.84 Å. An atom is disturbed if its nearest shells, of twelve or more atoms, lie, as a root mean square, over a tenth of the shortest bond from their places in either grain. A hole's radius is the distance from its middle to the nearest nucleus. Counts are for one boundary.", "excess_volume_A3_per_A2": 0.11, "repeat_in_coincidence_cells": 1, "repeat's_area_A2": 62.0, "the_boundary's_plane_is": "no mirror or glide plane", "disturbed_atoms_per_nm2": 22.6, "net_bonds_missing_per_nm2": 3.2, "bonds_cut_in_separation_per_nm2": 30.6, "shortest_distances_A": {"bicrystal": {"Hf–Hf": 2.89}, "bulk": {"Hf–Hf": 3.13}}, "roomiest_hole's_radius_A": {"bicrystal": 2.28, "bulk": 2.24}}, "r²SCAN_sites": {"about": "The 3 most disturbed of the boundary's unlike sites, and then the bulk's.", "columns": ["element", "height_over_the_boundary_A", "in_each_repeat", "bonds", "shortest_bond_A", "mean_bond_A", "voronoi_volume_A3"], "rows": [["Hf", 1.44, 2, 10, 2.89, 3.14, 23.6], ["Hf", 1.35, 6, 12, 3.0, 3.19, 22.7], ["Hf", 1.32, 6, 12, 3.0, 3.19, 22.9], ["Hf", "bulk", null, 12, 3.13, 3.16, 22.4]]}, "r²SCAN_other_forms": [{"repeat_in_coincidence_cells": 1, "boundary_energy_J_m2": 0.473, "excess_volume_A3_per_A2": 0.12}], "r²SCAN_structure": {"about": "The relaxed bicrystal, in Cartesian Å. One boundary lies at z = 15.25, and the other at about 0.", "cell": [[7.329, 4.231, 0.0], [-7.329, 4.231, 0.0], [-4.886, 0.0, 30.502]], "atoms": ["Hf -5.12 3.28 1.32", "Hf -1.93 2.80 1.32", "Hf 3.39 4.50 1.32", "Hf 0.22 5.21 1.35", "Hf -2.93 5.66 1.35", "Hf 6.37 3.94 1.35", "Hf 1.22 2.12 1.44", "Hf -6.47 4.50 3.81", "Hf -0.20 3.35 3.81", "Hf 3.00 2.72 3.81", "Hf -1.22 6.35 3.82", "Hf 5.07 5.16 3.83", "Hf -3.34 3.92 3.83", "Hf 1.94 5.72 3.83", "Hf 1.22 2.12 6.37", "Hf -1.92 2.73 6.37", "Hf 3.32 4.53 6.37", "Hf -5.06 3.32 6.37", "Hf 0.17 5.14 6.39", "Hf -2.96 5.74 6.39", "Hf -0.87 8.16 6.39", "Hf -0.17 3.32 8.87", "Hf 2.96 2.72 8.87", "Hf -6.45 4.53 8.87", "Hf 1.92 5.74 8.88", "Hf -3.32 3.93 8.88", "Hf -2.26 0.91 8.88", "Hf -1.22 6.35 8.88", "Hf -5.07 3.30 11.42", "Hf 3.34 4.54 11.42", "Hf -1.94 2.74 11.42", "Hf 1.22 2.12 11.43", "Hf -8.19 3.96 11.44", "Hf 0.20 5.11 11.44", "Hf -3.00 5.74 11.44", "Hf -1.22 6.35 13.81", "Hf -0.22 3.25 13.90", "Hf -4.40 7.03 13.90", "Hf -6.37 4.53 13.90", "Hf -2.21 0.96 13.93", "Hf 1.93 5.67 13.93", "Hf -3.39 3.96 13.93", "Hf -4.37 5.67 16.58", "Hf -7.56 5.19 16.58", "Hf 0.95 3.96 16.58", "Hf 3.93 4.53 16.60", "Hf -2.22 3.25 16.60", "Hf -5.37 2.80 16.60", "Hf -1.22 6.35 16.69", "Hf 0.56 5.74 19.06", "Hf -8.91 3.96 19.06", "Hf -2.64 5.11 19.06", "Hf -3.66 2.12 19.07", "Hf 2.62 3.30 19.09", "Hf -5.78 4.54 19.09", "Hf -0.51 2.74 19.09", "Hf -1.22 6.35 21.62", "Hf -7.51 5.14 21.62", "Hf 0.88 3.93 21.62", "Hf -4.36 5.74 21.62", "Hf -5.41 2.72 21.64", "Hf -2.27 3.32 21.64", "Hf -3.32 0.30 21.64", "Hf 0.52 5.74 24.12", "Hf -2.62 5.14 24.12", "Hf -8.90 3.93 24.12", "Hf -4.71 7.55 24.13", "Hf -5.76 4.53 24.13", "Hf -0.52 2.73 24.13", "Hf -3.66 2.12 24.13", "Hf -7.51 5.16 26.67", "Hf 0.90 3.92 26.67", "Hf -4.38 5.72 26.67", "Hf -1.22 6.35 26.68", "Hf -5.44 2.72 26.69", "Hf -10.63 4.50 26.69", "Hf -2.25 3.35 26.69", "Hf -3.66 2.12 29.06", "Hf -8.81 3.94 29.15", "Hf -2.67 5.21 29.15", "Hf -6.84 1.43 29.15", "Hf -0.51 2.80 29.18", "Hf -4.65 7.51 29.18", "Hf -5.83 4.50 29.18"]}, "notes_on_the_results": {"doubts": ["In r²SCAN the cleaved cell is spin-polarised."]}, "run_times": ["search for the boundary's low forms, on the learned potential NEP89 (in LAMMPS) and the learned potential PET-MAD, 4 runs: 378 to 537 s each on 16 vCPUs (AMD EPYC).", "r²SCAN relaxation of the bulk, in our DFT code (2 atoms): 24 s on 16 vCPUs (AMD EPYC).", "r²SCAN relaxation of one form of the boundary, with single points of it and of the perfect crystal, in our DFT code, 3 runs (84 atoms): 524 to 1,712 s each on 16 vCPUs (Intel Xeon).", "r²SCAN single points of the bicrystal and the perfect crystal, in our DFT code, in which at least one calculation stopped for want of memory: 3,264 s on 16 vCPUs (Intel Xeon).", "r²SCAN single points of the bicrystal and the perfect crystal, in our DFT code, 2 runs (84 atoms): 84 to 104 s each on one H100.", "search for the weakest cut, on the learned potential PET-MAD (84 atoms): 48 s on 16 vCPUs (Intel Xeon).", "r²SCAN relaxation and single point of the cleaved cell, in our DFT code (84 atoms): 24,610 s on 16 vCPUs (Intel Xeon).", "PBEsol relaxation of the bulk, in our DFT code (2 atoms): 19 s on 16 vCPUs (AMD EPYC).", "PBEsol single points of the bicrystal and the perfect crystal, in our DFT code (84 atoms): 46 s on one H100.", "PBEsol single point of the cleaved cell, in our DFT code (84 atoms): 33 s on one H100.", "RPBE relaxation of the bulk, in our DFT code (2 atoms): 31 s on 16 vCPUs (Intel Xeon).", "RPBE single points of the bicrystal and the perfect crystal, in our DFT code (84 atoms): 61 s on one H100.", "RPBE single point of the cleaved cell, in our DFT code (84 atoms): 40 s on one H100.", "search for the perfect crystal's weakest flat cut, on the learned potential PET-MAD (6 atoms): 21 s on 8 vCPUs (AMD EPYC).", "r²SCAN relaxation and single point of the cleaved cell, in our DFT code (6 atoms): 223 s on 8 vCPUs (AMD EPYC 9755)."]}